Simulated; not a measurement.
{"formula": "P3N5", "space_group": "Imm2", "property": "second-order optical susceptibility", "method": {"name": "r²SCAN perturbation theory to third order, for the electrons at low frequency with the ions held", "program": "The DFT code, with our own scripts for the figures over directions", "known_error": "In our tests on 17 crystals with gaps over 1.5 eV in r²SCAN, a main entry was typically 15% from the one measured with infrared light and at worst 3 times it, in NaNO₂, and small entries were far rougher."}, "notes": ["The response has local fields but no excitons, and keeps r²SCAN's own gap, which is about 3.2 eV on its k-mesh, though a mesh can miss the band edges.", "d is half of χ⁽²⁾, in Voigt's notation with x, y and z along a, b and c. Symmetry, and Kleinman's at low frequency, gives the entries that aren't listed, and all change sign in the inverted crystal.", "A powder's d is Kurtz and Perry's root mean square over orientations, which ignores phase matching. The largest d is a size, without its sign.", "The remaining notes are on the crystal's structure and ground state.", "The measured crystal that matches it was made under high pressure, and may be only metastable at normal pressure.", "A real form can lie above another if it is made at high pressure or temperature. DFT can also misrank two forms, as r²SCAN puts rutile above anatase, and hcp Co above bcc.", "The gap in r²SCAN is typically 20 to 30% too narrow, by our tests."], "values": {"powder_d_pm_per_V": 3.62, "largest_d_with_pump_and_harmonic_polarised_alike_pm_per_V": 6.02, "light_polarised_for_that_d": "at θ = 33° from z and φ = 90° from x", "d_pm_per_V": {"d33": -5.66, "d32": -3.6, "d31": 1.91}, "refractive_indices_for_light_polarised": {"along a": 2.299, "along b": 2.188, "along c": 2.103}, "miller_ratio_pm_per_V": 0.064}, "structure": {"cell": {"a": 2.616, "b": 12.933, "c": 4.433}, "sites": [["P", "2a", 0, 0, 0], ["P", "4d", 0, 0.3176, 0.1532], ["N", "2b", 0, 0.5, 0.6971], ["N", "4d", 0, 0.1039, 0.7769], ["N", "4d", 0, 0.2249, 0.427]], "relaxed_in": "r²SCAN", "starting_structure": "a measured one from the Crystallography Open Database"}, "ground_state": {"method": "r²SCAN", "program": "dft", "energy_above_hull_meV_per_atom": 88, "magnetic_order": "none"}, "notes_on_the_results": {"notes": ["Miller's ratio is the powder's d over the cube of the mean linear susceptibility. The run bounds its own numerical error at 0.02 pm/V in an entry of d.", "The remaining notes are on the crystal's structure and ground state.", "The crystal lies 88 meV per atom above another structure of this formula, one from the Materials Project in space group C2/c."]}, "run_times": {"this_property": ["r²SCAN DFPT Raman tensors and χ⁽²⁾ with their ground state (8 atoms, 48 k-points, 288-point k-mesh for the density and further k-points of its own for the field's response): 19 s on 16 vCPUs (AMD EPYC)."]}}